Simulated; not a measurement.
{"formula": "NiRhCu6", "space_group": "P4/mmm", "property": "electric field gradients and quadrupole couplings", "method": {"name": "r²SCAN", "program": "our DFT code", "known_error": "In our tests on 74 crystals, 83 quadrupole couplings of various elements lay typically 10% from the measured ones, and within 25% four times in five, though small ones can be far off."}, "notes": ["The gradients are for atoms at rest. Vzz is the tensor's principal value of largest size. A coupling is the size of eQVzz/h, for the isotope's tabulated quadrupole moment Q (Stone, IAEA, INDC(NDS)-0833, 2021). A site's number counts its element's sites in the structure's order.", "The gradient at Ni is less sure than the known error says. In our repeats of gradients over 0.3 × 10²¹ V/m² that passed our other checks, our DFT code's and VASP's sizes differed by over a quarter at 17 of 48 sites of Ni and 12 of 44 of Ir, against 4% of all others."], "caution": "Some of these results are doubtful; see the notes after them.", "structure": {"cell": {"a": 3.603, "c": 7.173}, "sites": [["Ni", "1a", 0, 0, 0], ["Rh", "1b", 0, 0, 0.5], ["Cu", "1c", 0.5, 0.5, 0], ["Cu", "1d", 0.5, 0.5, 0.5], ["Cu", "4i", 0, 0.5, 0.241]], "relaxed_in": "r²SCAN", "starting_structure": "a calculated one from the Alexandria database"}, "values": {"sites": {"Ni": {"Vzz_1e21_V_per_m2": 0.75, "asymmetry": 0.0, "isotope": "61Ni", "quadrupole_coupling_size_MHz": 2.96, "highest_NQR_line_MHz": 1.48}, "Rh": {"Vzz_1e21_V_per_m2": -2.13, "asymmetry": 0.0}, "Cu1": {"Vzz_1e21_V_per_m2": 1.42, "asymmetry": 0.0, "Vzz_axis": "along c", "isotope": "63Cu", "quadrupole_coupling_size_MHz": 7.55, "highest_NQR_line_MHz": 3.78}, "Cu2": {"Vzz_1e21_V_per_m2": 1.62, "asymmetry": 0.0, "Vzz_axis": "along c", "isotope": "63Cu", "quadrupole_coupling_size_MHz": 8.6, "highest_NQR_line_MHz": 4.3}, "Cu3": {"Vzz_1e21_V_per_m2": 1.83, "asymmetry": 0.05, "Vzz_axis": "at right angles to c", "isotope": "63Cu", "quadrupole_coupling_size_MHz": 9.73, "highest_NQR_line_MHz": 4.87}}}, "ground_state": {"method": "r²SCAN", "program": "our DFT code", "energy_above_hull_meV_per_atom": 43, "magnetic_order": "none"}, "notes_on_the_results": {"notes": ["By Löwdin's projections, Cu1's d orbitals hold 9.78 electrons, and dxy + dx²−y² − (dxz + dyz)/2 − dz² is −0.01, with z along the axis of Vzz; Cu2's d orbitals hold 9.73 electrons, and dxy + dx²−y² − (dxz + dyz)/2 − dz² is −0.05, with z along the axis of Vzz; Cu3's d orbitals hold 9.77 electrons, and dxy + dx²−y² − (dxz + dyz)/2 − dz² is −0.02, with z along the axis of Vzz. These counts move charge from anions to cations, so they compare only between sites with like neighbours, and to about 0.03 electron. A positive imbalance makes Vzz more positive, but uneven p orbitals, which aren't counted, often outweigh it.", "At Ni and Rh, a coarser mesh of k-points may change the gradient by up to a quarter, or by 0.04 × 10²¹ V/m² where it is small."]}, "run_times": {"this_property": ["Our DFT code, r²SCAN single point with electric field gradients (8 atoms, 4,096 k-points): 25 s on 16 vCPUs (Intel Xeon).", "Our DFT code, r²SCAN single point with electric field gradients (8 atoms, 1,944 k-points): 30 s on 4 vCPUs (AMD EPYC).", "Our DFT code, r²SCAN single point (8 atoms, 968 k-points): 20 s on 4 vCPUs (AMD EPYC).", "Together these used 10 vCPU-minutes."]}}